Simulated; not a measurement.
{"formula": "GeV3O9", "space_group": "Cc", "property": "magnetic ground state among collinear orders", "method": {"name": "r²SCAN+U (U = 1 eV on V)", "program": "dft", "known_error": "On oxides and halides with a U in our tests, it told rightly whether a magnet has a net moment or is an antiferromagnet in 158 of 184, missed measured ordered moments by 0.3 μB on average, and gave an order to 10 of 11 that really have none. Its competing phases and elements may have used one too. Put on one zero, their energies agreed within 0.13 meV per atom in nine of ten, but about one magnetic run in fifty ended in another state."}, "notes": ["The moments are spins alone, and a site's is that within a sphere whose radius is about 0.4 of its atom's shortest bond.", "A label such as V1 counts that element's sites, in the structure's order.", "A U can give moments to a compound with one d electron that really has none, as it does the metal SrVO₃, and VO₂, whose ions really pair."], "caution": "Some of these results are doubtful; see the notes after them.", "structure": {"cell": {"a": 13.851, "b": 6.866, "c": 9.884, "beta": 126.35}, "sites": [["Ge", "4a", 0, 0.2456, 0], ["V", "4a", 0.1199, 0.4023, 0.8116], ["V", "4a", 0.2525, 0.0196, 0.7529], ["V", "4a", 0.3738, 0.3994, 0.6811], ["O", "4a", 0.0108, 0.3586, 0.8379], ["O", "4a", 0.0848, 0.4554, 0.1475], ["O", "4a", 0.144, 0.1157, 0.0877], ["O", "4a", 0.188, 0.1707, 0.8139], ["O", "4a", 0.2508, 0.499, 0.504], ["O", "4a", 0.3257, 0.1645, 0.6955], ["O", "4a", 0.3542, 0.1287, 0.4131], ["O", "4a", 0.4156, 0.4678, 0.3511], ["O", "4a", 0.4866, 0.3719, 0.661]], "relaxed_in": "r²SCAN+U (U = 1 eV on V)", "starting_structure": "a calculated one from the Alexandria database"}, "values": {"magnetic_order": "ferromagnetic", "kind_of_order_is_decided_in_this_method": false, "net_moment_μB_per_formula_unit": 1.0, "magnetisation_T": 0.062, "site_moments_μB": {"V1": 0.57, "V2": 0.08, "V3": 0.15, "O1": -0.04, "O2": -0.04, "O5": -0.05}, "list_of_orders": [{"order": "parallel spins", "energy_meV_per_magnetic_atom": 0}, {"order": "spins opposed in none of the V1–V1 pairs at 5.12 Å and half at 6.02 Å", "energy_meV_per_magnetic_atom": 0.8}, {"order": "spins opposed in half of the V1–V1 pairs at 5.12 Å and none at 6.02 Å", "energy_meV_per_magnetic_atom": 1.6}, {"order": "spins opposed in half of the V1–V1 pairs at 5.12 Å and half at 6.02 Å", "energy_meV_per_magnetic_atom": 1.8}, {"order": "spins opposed in all of the V1–V1 pairs at 5.12 Å and none at 6.02 Å", "energy_meV_per_magnetic_atom": 2.2}]}, "ground_state": {"method": "r²SCAN+U", "program": "dft", "energy_above_hull_meV_per_atom": 54}, "notes_on_the_results": {"notes": ["By their coarse meshes of k-points, the list's energies can be several meV off.", "The magnetic order is undecided, since the lowest states are too close to rank with confidence. One of them has opposed spins and no net moment, and the values are for another. The pairs that O bridges at over 140° are V–O–V at 3.51 Å (178°).", "This is the lowest state found from ten collinear starts. The list's distances and energies, per magnetic atom, are from rougher runs with fewer k-points, on the structure relaxed from parallel spins. With the full k-points, and relaxed only where that promised a gain, the best other state lies 0.9 meV per magnetic atom higher. In the rougher runs, an opposed order at +2.2 meV per magnetic atom has a gap in r²SCAN+U that is 0.22 eV wider than parallel spins'. The list leaves out further states, from +1.8 up. The atoms that count as magnetic here are 1/3 of the V.", "The electrons with a U may settle in several states, and this is the lowest that a search found in this cell."]}}